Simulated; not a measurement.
{"series": "Monolayers with Ga on the site of an anion", "what_changes": "the host", "about": "These values are gathered from the members' own records, and the series may have further members that aren't given here. A pair of members is compared in the methods that have both. The methods disagree on it if two put it in opposite orders, each by more than any stated margin, and it's otherwise too close to tell if one is within that margin. Signs are counted likewise. A percentage is null where the mean size is within the margin. Agreement between methods doesn't show that they're right.", "quantities": [{"quantity": "the neutral defect's formation energy, with every element from its own phase, in eV", "methods_and_checks": ["Plane-wave DFT, of single defects or pairs in free-standing monolayers, in cells of 72 to 252 sites at Γ, with no spin–orbit coupling. Each charge's lowest shape and spin was searched for, and charged cells are corrected to a lone defect. HSE06, r²SCAN+rVV10 and rev-vdW-DF2 are relaxed on their own lattices. The screened hybrid, whose exact exchange follows the sheet's screening, is a single point on HSE06's structure. X_Y is X on a site of Y, v a vacancy, ad an adatom and i an interstitial. The levels missed their lab check, by about 15% of the gap against 12 that were measured on substrates, and ordered those no better than chance. HSE06's type of doping was right in 24 of 26 cases. No formation energy was checked against a measurement."], "members": [{"member": "Ga_S in MoS₂", "HSE06": 3.23, "r²SCAN+rVV10": 3.45, "rev-vdW-DF2": 3.06}, {"member": "Ga_S in WS₂", "HSE06": 3.7, "r²SCAN+rVV10": 3.85, "rev-vdW-DF2": 3.42}, {"member": "Ga_Se in WSe₂", "note": "At the charge 0, r²SCAN+rVV10 has another shape or spin than HSE06, and rev-vdW-DF2 starts from that.", "HSE06": 3.54, "r²SCAN+rVV10": 3.59, "rev-vdW-DF2": 3.46}, {"member": "Ga_Se in MoSe₂", "HSE06": 3.06, "r²SCAN+rVV10": 3.19, "rev-vdW-DF2": 3.09}, {"member": "Ga_Te in MoTe₂", "HSE06": 2.07, "r²SCAN+rVV10": 2.1, "rev-vdW-DF2": 1.95}, {"member": "Ga_N in h-BN", "note": "The defect bends or strains the whole cell, so its energies depend on the cell's size, and a substrate would change them.", "HSE06": 8.76, "r²SCAN+rVV10": 8.87, "rev-vdW-DF2": 8.32}, {"member": "Ga_Se in InSe", "HSE06": 3.19, "r²SCAN+rVV10": 3.27, "rev-vdW-DF2": 2.77}, {"member": "Ga_S in HfS₂", "note": "A carrier spreads over the cell, so this value depends on the cell's size. In r²SCAN+rVV10 it moves by +0.17 eV from Γ to the zone's boundary.", "HSE06": 4.53, "r²SCAN+rVV10": 4.58, "rev-vdW-DF2": 3.73}, {"member": "Ga_S in ZrS₂", "note": "A carrier spreads over the cell, so this value depends on the cell's size. In r²SCAN+rVV10 it moves by +0.17 eV from Γ to the zone's boundary.", "HSE06": 4.01, "r²SCAN+rVV10": 4.0, "rev-vdW-DF2": 3.18}, {"member": "Ga_Se in HfSe₂", "note": "A carrier spreads over the cell, so this value depends on the cell's size. In r²SCAN+rVV10 it moves by +0.29 eV from Γ to the zone's boundary. At the charge 0, r²SCAN+rVV10 has another shape or spin than HSE06, and rev-vdW-DF2 starts from that.", "HSE06": 4.2, "r²SCAN+rVV10": 4.19, "rev-vdW-DF2": 3.25}, {"member": "Ga_Se in ZrSe₂", "note": "A carrier spreads over the cell, so this value depends on the cell's size. In r²SCAN+rVV10 it moves by +0.30 eV from Γ to the zone's boundary.", "HSE06": 3.62, "r²SCAN+rVV10": 3.53, "rev-vdW-DF2": 2.64}, {"member": "Ga_Se in PtSe₂", "note": "The defect overlaps its images, so this value depends on the cell's size. In r²SCAN+rVV10 it moves by +0.16 eV from Γ to the zone's boundary.", "HSE06": 1.3, "r²SCAN+rVV10": 1.32, "rev-vdW-DF2": 1.09}, {"member": "Ga_S in PtS₂", "HSE06": 1.78, "r²SCAN+rVV10": 1.81, "rev-vdW-DF2": 1.6}, {"member": "Ga_S in SnS₂", "note": "At the charge 0 the same atoms were 0.1 eV lower as another defect, in HSE06, which isn't counted.", "HSE06": 2.44, "r²SCAN+rVV10": 2.71}, {"member": "Ga_Se in SnSe₂", "note": "A carrier spreads over the cell, so this value depends on the cell's size. In r²SCAN+rVV10 it moves by +0.26 eV from Γ to the zone's boundary. At the charge 0 the same atoms were 0.7 eV lower as another defect, in HSE06, which isn't counted.", "HSE06": 1.69, "r²SCAN+rVV10": 1.86, "rev-vdW-DF2": 0.91}, {"member": "Ga_Se in PdSe₂", "HSE06": 0.97, "r²SCAN+rVV10": 0.94, "rev-vdW-DF2": 0.75}, {"member": "Ga_Se in GaSe", "HSE06": 3.39, "r²SCAN+rVV10": 3.38, "rev-vdW-DF2": 2.99}, {"member": "Ga_S in GaS", "HSE06": 3.9, "r²SCAN+rVV10": 3.96, "rev-vdW-DF2": 3.58}, {"member": "Ga_Te in GaTe", "HSE06": 2.47, "r²SCAN+rVV10": 2.4, "rev-vdW-DF2": 2.09}], "agreement": {"margin": 0.1, "all methods": {"on_each_member's_sign": {"agree": 19, "disagree": 0}, "on_each_pair's_order": {"agree": 148, "disagree": 12, "too_close_to_tell": 11}}, "r²SCAN+rVV10 against HSE06": {"on_each_member's_sign": {"agree": 19, "disagree": 0}, "on_each_pair's_order": {"agree": 162, "disagree": 0, "too_close_to_tell": 9}, "mean_difference": 0.0605, "mean_absolute_difference_as_percent_of_the_mean_size": 2.6, "mean_absolute_difference_in_changes_between_members_as_percent_of_their_mean_size": 6.4}, "rev-vdW-DF2 against HSE06": {"on_each_member's_sign": {"agree": 18, "disagree": 0}, "on_each_pair's_order": {"agree": 131, "disagree": 12, "too_close_to_tell": 10}, "mean_difference": -0.418, "mean_absolute_difference_as_percent_of_the_mean_size": 12.8, "mean_absolute_difference_in_changes_between_members_as_percent_of_their_mean_size": 20.5}}}, {"quantity": "the (+1/0) level, in eV above the middle of each method's own gap", "methods_and_checks": ["Plane-wave DFT, of single defects or pairs in free-standing monolayers, in cells of 72 to 252 sites at Γ, with no spin–orbit coupling. Each charge's lowest shape and spin was searched for, and charged cells are corrected to a lone defect. HSE06, r²SCAN+rVV10 and rev-vdW-DF2 are relaxed on their own lattices. The screened hybrid, whose exact exchange follows the sheet's screening, is a single point on HSE06's structure. X_Y is X on a site of Y, v a vacancy, ad an adatom and i an interstitial. The levels missed their lab check, by about 15% of the gap against 12 that were measured on substrates, and ordered those no better than chance. HSE06's type of doping was right in 24 of 26 cases. No formation energy was checked against a measurement."], "members": [{"member": "Ga_S in MoS₂", "note": "HSE06's gap is 2.22 eV.", "HSE06": -0.42, "screened hybrid": -0.41, "r²SCAN+rVV10": -0.42, "rev-vdW-DF2": -0.35}, {"member": "Ga_S in WS₂", "note": "HSE06's gap is 2.36 eV.", "HSE06": -0.41, "screened hybrid": -0.43, "r²SCAN+rVV10": -0.43, "rev-vdW-DF2": -0.39}, {"member": "Ga_Se in WSe₂", "note": "HSE06's gap is 2.08 eV. At the charge 0, r²SCAN+rVV10 has another shape or spin than HSE06, and rev-vdW-DF2 starts from that.", "HSE06": -0.49, "screened hybrid": -0.51, "r²SCAN+rVV10": -0.54, "rev-vdW-DF2": -0.14}, {"member": "Ga_Se in MoSe₂", "note": "HSE06's gap is 1.98 eV.", "HSE06": -0.65, "screened hybrid": -0.63, "r²SCAN+rVV10": -0.65, "rev-vdW-DF2": -0.24}, {"member": "Ga_Te in MoTe₂", "note": "HSE06's gap is 1.57 eV.", "HSE06": -0.83, "screened hybrid": -0.78, "r²SCAN+rVV10": -0.76, "rev-vdW-DF2": -0.65}, {"member": "Ga_N in h-BN", "note": "HSE06's gap is 5.67 eV.", "HSE06": -1.25, "screened hybrid": -1.04, "r²SCAN+rVV10": -1.53, "rev-vdW-DF2": -1.31}, {"member": "Ga_Se in InSe", "note": "HSE06's gap is 2.27 eV.", "HSE06": -0.37, "screened hybrid": -0.39, "r²SCAN+rVV10": -0.44, "rev-vdW-DF2": -0.34}, {"member": "Ga_S in HfS₂", "note": "HSE06's gap is 2.18 eV. A carrier spreads over the cell, so this is a shallow, band-like level whose depth is mostly set by the cell's size, above all in the screened hybrid. In r²SCAN+rVV10 it moves by +0.04 eV from Γ to the zone's boundary.", "HSE06": 0.84, "screened hybrid": 0.87, "r²SCAN+rVV10": 0.6, "rev-vdW-DF2": 0.41}, {"member": "Ga_S in ZrS₂", "note": "HSE06's gap is 2.05 eV. A carrier spreads over the cell, so this is a shallow, band-like level whose depth is mostly set by the cell's size, above all in the screened hybrid. In r²SCAN+rVV10 it moves by +0.06 eV from Γ to the zone's boundary.", "HSE06": 0.81, "screened hybrid": 0.8, "r²SCAN+rVV10": 0.58, "rev-vdW-DF2": 0.39}, {"member": "Ga_Se in HfSe₂", "note": "HSE06's gap is 1.36 eV. A carrier spreads over the cell, so this is a shallow, band-like level whose depth is mostly set by the cell's size, above all in the screened hybrid. In r²SCAN+rVV10 it moves by +0.03 eV from Γ to the zone's boundary. At the charge +1, r²SCAN+rVV10 has another shape or spin than HSE06, and rev-vdW-DF2 starts from that. At the charge 0, r²SCAN+rVV10 has another shape or spin than HSE06, and rev-vdW-DF2 starts from that.", "HSE06": 0.48, "screened hybrid": 0.49, "r²SCAN+rVV10": 0.28, "rev-vdW-DF2": 0.1}, {"member": "Ga_Se in ZrSe₂", "note": "HSE06's gap is 1.21 eV. A carrier spreads over the cell, so this is a shallow, band-like level whose depth is mostly set by the cell's size, above all in the screened hybrid. In r²SCAN+rVV10 it moves by +0.06 eV from Γ to the zone's boundary.", "HSE06": 0.4, "screened hybrid": 0.38, "r²SCAN+rVV10": 0.25, "rev-vdW-DF2": 0.07}, {"member": "Ga_Se in PtSe₂", "note": "HSE06's gap is 1.98 eV.", "HSE06": -0.67, "screened hybrid": -0.6, "r²SCAN+rVV10": -0.61, "rev-vdW-DF2": -0.56}, {"member": "Ga_S in PtS₂", "note": "HSE06's gap is 2.69 eV.", "HSE06": -0.64, "screened hybrid": -0.8, "r²SCAN+rVV10": -0.73, "rev-vdW-DF2": -0.45}, {"member": "Ga_S in SnS₂", "note": "Its atoms didn't stay as named."}, {"member": "Ga_Se in SnSe₂", "note": "HSE06's gap is 1.52 eV. A carrier spreads over the cell, so this is a shallow, band-like level whose depth is mostly set by the cell's size, above all in the screened hybrid. In r²SCAN+rVV10 it moves by +0.18 eV from Γ to the zone's boundary. At the charge +1 the same atoms were 0.7 eV lower as another defect, in HSE06, which isn't counted. At the charge 0 the same atoms were 0.7 eV lower as another defect, in HSE06, which isn't counted.", "HSE06": 0.41, "screened hybrid": 0.42, "r²SCAN+rVV10": 0.22, "rev-vdW-DF2": 0.04}, {"member": "Ga_Se in PdSe₂", "note": "HSE06's gap is 2.21 eV.", "HSE06": -1.03, "screened hybrid": -1.04, "r²SCAN+rVV10": -0.96, "rev-vdW-DF2": -0.87}, {"member": "Ga_Se in GaSe", "note": "HSE06's gap is 2.85 eV.", "HSE06": -0.78, "screened hybrid": -0.86, "r²SCAN+rVV10": -0.91, "rev-vdW-DF2": -0.65}, {"member": "Ga_S in GaS", "note": "HSE06's gap is 3.24 eV. At the charge +1 the same atoms were 0.2 eV lower as another defect, in r²SCAN+rVV10's rough search, which isn't counted.", "HSE06": -0.79, "screened hybrid": -0.86, "r²SCAN+rVV10": -0.88, "rev-vdW-DF2": -0.84}, {"member": "Ga_Te in GaTe", "note": "HSE06's gap is 2.17 eV.", "HSE06": -0.82, "screened hybrid": -0.85, "r²SCAN+rVV10": -0.81, "rev-vdW-DF2": -0.68}], "agreement": {"margin": 0.1, "all methods": {"on_each_member's_sign": {"agree": 15, "disagree": 0, "too_close_to_tell": 3}, "on_each_pair's_order": {"agree": 118, "disagree": 6, "too_close_to_tell": 29}}, "screened hybrid against HSE06": {"on_each_member's_sign": {"agree": 18, "disagree": 0}, "on_each_pair's_order": {"agree": 129, "disagree": 0, "too_close_to_tell": 24}, "mean_difference": -0.00167, "mean_absolute_difference_as_percent_of_the_mean_size": 7.0, "mean_absolute_difference_in_changes_between_members_as_percent_of_their_mean_size": 10.6}, "r²SCAN+rVV10 against HSE06": {"on_each_member's_sign": {"agree": 18, "disagree": 0}, "on_each_pair's_order": {"agree": 129, "disagree": 0, "too_close_to_tell": 24}, "mean_difference": -0.085, "mean_absolute_difference_as_percent_of_the_mean_size": 16.1, "mean_absolute_difference_in_changes_between_members_as_percent_of_their_mean_size": 18.4}, "rev-vdW-DF2 against HSE06": {"on_each_member's_sign": {"agree": 15, "disagree": 0, "too_close_to_tell": 3}, "on_each_pair's_order": {"agree": 125, "disagree": 3, "too_close_to_tell": 25}, "mean_difference": -0.0139, "mean_absolute_difference_as_percent_of_the_mean_size": 31.7, "mean_absolute_difference_in_changes_between_members_as_percent_of_their_mean_size": 42.3}}}, {"quantity": "the (0/-1) level, in eV above the middle of each method's own gap", "methods_and_checks": ["Plane-wave DFT, of single defects or pairs in free-standing monolayers, in cells of 72 to 252 sites at Γ, with no spin–orbit coupling. Each charge's lowest shape and spin was searched for, and charged cells are corrected to a lone defect. HSE06, r²SCAN+rVV10 and rev-vdW-DF2 are relaxed on their own lattices. The screened hybrid, whose exact exchange follows the sheet's screening, is a single point on HSE06's structure. X_Y is X on a site of Y, v a vacancy, ad an adatom and i an interstitial. The levels missed their lab check, by about 15% of the gap against 12 that were measured on substrates, and ordered those no better than chance. HSE06's type of doping was right in 24 of 26 cases. No formation energy was checked against a measurement."], "members": [{"member": "Ga_S in MoS₂", "note": "HSE06's gap is 2.22 eV.", "HSE06": 0.55, "screened hybrid": 0.57, "r²SCAN+rVV10": 0.54, "rev-vdW-DF2": 0.62}, {"member": "Ga_S in WS₂", "note": "HSE06's gap is 2.36 eV.", "HSE06": 0.63, "screened hybrid": 0.62, "r²SCAN+rVV10": 0.6, "rev-vdW-DF2": 0.66}, {"member": "Ga_Se in WSe₂", "note": "HSE06's gap is 2.08 eV. At the charge 0, r²SCAN+rVV10 has another shape or spin than HSE06, and rev-vdW-DF2 starts from that.", "HSE06": 0.09, "screened hybrid": 0.1, "r²SCAN+rVV10": 0.07, "rev-vdW-DF2": -0.04}, {"member": "Ga_Se in MoSe₂", "note": "HSE06's gap is 1.98 eV.", "HSE06": 0.14, "screened hybrid": 0.21, "r²SCAN+rVV10": 0.12, "rev-vdW-DF2": -0.03}, {"member": "Ga_Te in MoTe₂", "note": "HSE06's gap is 1.57 eV.", "HSE06": -0.08, "screened hybrid": -0.04, "r²SCAN+rVV10": -0.04, "rev-vdW-DF2": -0.03}, {"member": "Ga_N in h-BN", "note": "HSE06's gap is 5.67 eV.", "HSE06": 1.78, "screened hybrid": 1.83, "r²SCAN+rVV10": 1.3, "rev-vdW-DF2": 1.62}, {"member": "Ga_Se in InSe", "note": "HSE06's gap is 2.27 eV.", "HSE06": 0.4, "screened hybrid": 0.4, "r²SCAN+rVV10": 0.34, "rev-vdW-DF2": 0.43}, {"member": "Ga_S in HfS₂", "note": "HSE06's gap is 2.18 eV. A carrier spreads over the cell at one of the two charges, so this value depends on the cell's size. In r²SCAN+rVV10 it moves by -0.13 eV from Γ to the zone's boundary. At the charge -1 the carrier is lower when spread over the cell in HSE06, where a higher state that holds it is counted.", "HSE06": 1.53, "screened hybrid": 1.25, "r²SCAN+rVV10": 1.34}, {"member": "Ga_S in ZrS₂", "note": "No such level was found in or near the gap."}, {"member": "Ga_Se in HfSe₂", "note": "HSE06's gap is 1.36 eV. A carrier spreads over the cell at one of the two charges, so this value depends on the cell's size. At the charge 0, r²SCAN+rVV10 has another shape or spin than HSE06, and rev-vdW-DF2 starts from that. At the charge -1 the carrier is lower when spread over the cell in HSE06, where a higher state that holds it is counted.", "HSE06": 1.02, "screened hybrid": 0.76}, {"member": "Ga_Se in ZrSe₂", "note": "No such level was found in or near the gap."}, {"member": "Ga_Se in PtSe₂", "note": "HSE06's gap is 1.98 eV.", "HSE06": 0.05, "screened hybrid": 0.13, "r²SCAN+rVV10": 0.16, "rev-vdW-DF2": 0.21}, {"member": "Ga_S in PtS₂", "note": "HSE06's gap is 2.69 eV.", "HSE06": 0.09, "screened hybrid": 0.13, "r²SCAN+rVV10": 0.18, "rev-vdW-DF2": 0.21}, {"member": "Ga_S in SnS₂", "note": "HSE06's gap is 2.52 eV. At the charge 0 the same atoms were 0.1 eV lower as another defect, in HSE06, which isn't counted.", "HSE06": 0.78, "screened hybrid": 0.81, "r²SCAN+rVV10": 0.77}, {"member": "Ga_Se in SnSe₂", "note": "HSE06's gap is 1.52 eV. A carrier spreads over the cell at one of the two charges, so this value depends on the cell's size. In r²SCAN+rVV10 it moves by -0.04 eV from Γ to the zone's boundary. At the charge 0 the same atoms were 0.7 eV lower as another defect, in HSE06, which isn't counted. At the charge -1 the same atoms were 0.7 eV lower as another defect, in r²SCAN+rVV10's rough search, which isn't counted.", "HSE06": 0.69, "screened hybrid": 0.65, "r²SCAN+rVV10": 0.7}, {"member": "Ga_Se in PdSe₂", "note": "HSE06's gap is 2.21 eV.", "HSE06": 0.01, "screened hybrid": 0.01, "r²SCAN+rVV10": 0.04, "rev-vdW-DF2": 0.07}, {"member": "Ga_Se in GaSe", "note": "HSE06's gap is 2.85 eV.", "HSE06": 0.07, "screened hybrid": 0.05, "r²SCAN+rVV10": 0.01, "rev-vdW-DF2": 0.21}, {"member": "Ga_S in GaS", "note": "HSE06's gap is 3.24 eV.", "HSE06": 0.17, "screened hybrid": 0.15, "r²SCAN+rVV10": 0.14, "rev-vdW-DF2": 0.15}, {"member": "Ga_Te in GaTe", "note": "HSE06's gap is 2.17 eV.", "HSE06": -0.05, "screened hybrid": -0.07, "r²SCAN+rVV10": -0.03, "rev-vdW-DF2": 0.06}], "agreement": {"margin": 0.1, "all methods": {"on_each_member's_sign": {"agree": 9, "disagree": 0, "too_close_to_tell": 8}, "on_each_pair's_order": {"agree": 98, "disagree": 1, "too_close_to_tell": 37}}, "screened hybrid against HSE06": {"on_each_member's_sign": {"agree": 10, "disagree": 0, "too_close_to_tell": 7}, "on_each_pair's_order": {"agree": 107, "disagree": 0, "too_close_to_tell": 29}, "mean_difference": -0.0182, "mean_absolute_difference_as_percent_of_the_mean_size": 12.2, "mean_absolute_difference_in_changes_between_members_as_percent_of_their_mean_size": 15.9}, "r²SCAN+rVV10 against HSE06": {"on_each_member's_sign": {"agree": 9, "disagree": 0, "too_close_to_tell": 7}, "on_each_pair's_order": {"agree": 88, "disagree": 0, "too_close_to_tell": 32}, "mean_difference": -0.0381, "mean_absolute_difference_as_percent_of_the_mean_size": 17.0, "mean_absolute_difference_in_changes_between_members_as_percent_of_their_mean_size": 21.5}, "rev-vdW-DF2 against HSE06": {"on_each_member's_sign": {"agree": 5, "disagree": 0, "too_close_to_tell": 8}, "on_each_pair's_order": {"agree": 47, "disagree": 0, "too_close_to_tell": 31}, "mean_difference": 0.0223, "mean_absolute_difference_as_percent_of_the_mean_size": 30.4, "mean_absolute_difference_in_changes_between_members_as_percent_of_their_mean_size": 27.6}}}]}